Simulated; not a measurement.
{"formula": "Sr3BN3", "space_group": "P4/mmm", "property": "Bader charges", "method": {"name": "r²SCAN, with Bader's analysis of the density", "program": "our DFT code", "known_error": "In our tests on over 100 crystals, our DFT code's and VASP's mean charges of an element differed by 0.01 e in the median, and by about 0.3 e at most, in perchlorates, where our DFT code's match a calculation with all the electrons."}, "notes": ["Sites are numbered by element in the order of the structure's list, and are given only where an element's atoms differ by 0.05 e or more.", "A Bader charge is not an oxidation state: in a salt it's usually smaller, and in an alloy it also counts how the atoms share the space.", "Our own script averages the atoms' charges, and gives any maximum of the density on a bond between two like atoms of a non-metal or metalloid to those atoms."], "values": {"mean_charges_e": {"Sr": 1.44, "B": 2.06, "N": -2.13}, "charges_of_unlike_sites_e": {"N1": -1.96, "N2": -2.22}, "mean_basin_volumes_Å3": {"Sr": 18.5, "B": 3.9, "N": 21.1}}, "structure": {"cell": {"a": 3.825, "c": 8.395}, "sites": [["Sr", "1a", 0, 0, 0], ["Sr", "2h", 0.5, 0.5, 0.2858], ["B", "1b", 0, 0, 0.5], ["N", "1c", 0.5, 0.5, 0], ["N", "2g", 0, 0, 0.3392]], "relaxed_in": "r²SCAN", "starting_structure": "a calculated one from the Open Quantum Materials Database"}, "ground_state": {"method": "r²SCAN", "program": "our DFT code", "energy_above_hull_meV_per_atom": 0, "magnetic_order": "none"}, "notes_on_the_results": {"notes": ["The remaining notes are on the crystal's structure and ground state.", "At its size, the gap in r²SCAN is typically 20 to 40% too narrow, by our tests, and can be under half the real one."]}, "run_times": {"this_property": ["Our DFT code, r²SCAN single point with Bader charges (7 atoms, 294 k-points): 5 s on 4 vCPUs (AMD EPYC)."]}}